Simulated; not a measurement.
{"formula": "Ba2In2O5", "space_group": "Ima2", "property": "self-trapping of a carrier as a small polaron", "of": {"carrier": "electron"}, "method": {"name": "r²SCAN supercell at one k-point, searched from several distortions in PBEsol, with the carrier's self-interaction avoided by taking its energy from an orbital of the distorted, neutral cell and its forces from a run with a twentieth of it, and corrected for the cell's size", "program": "VASP 6.6.1, with our DFT code for the permittivities, and pydefect 0.10.1 for the correction", "known_error": "In 34 cases in oxides and halides, of which only three were free holes, it agreed with measurement on whether a carrier traps itself."}, "notes": ["A starting distortion around a single atom was calculated for In, and for no other element.", "Only a few of the crystal's bonds and sites were distorted, so a trap elsewhere isn't ruled out.", "The remaining notes are on the crystal's structure and ground state.", "The gap of an oxide of Zn, Cd, In or tetravalent Sn in r²SCAN is often half the real one."], "caution": "The crystal's structure or ground state is in some doubt; see the notes after the results.", "values": {"trapping_energy_eV": 0.0}, "structure": {"cell": {"a": 16.709, "b": 6.135, "c": 5.983}, "sites": [["Ba", "8c", 0.1089, 0.0153, 0], ["In", "4a", 0, 0, 0.4952], ["In", "4b", 0.25, 0.5633, 0.0263], ["O", "4b", 0.25, 0.6332, 0.3687], ["O", "8c", 0.0081, 0.7459, 0.2488], ["O", "8c", 0.1371, 0.0537, 0.4742]], "relaxed_in": "r²SCAN", "starting_structure": "a calculated one from the Materials Project"}, "ground_state": {"method": "r²SCAN", "program": "our DFT code", "energy_above_hull_meV_per_atom": 1, "magnetic_order": "none"}, "notes_on_the_results": {"notes": ["The supercell has 90 atoms, and its images lie 12.6 Å apart. In that cell, at one mean-value k-point, away from Γ, VASP relaxed three starting distortions with PBEsol, in which none bound the electron, and then the likeliest of them with r²SCAN. In r²SCAN, at that k-point, the undistorted cell's lowest empty orbital is 54% on In and 42% on O, counting only what lies within spheres about the atoms, which would miss much of it if it is s-like.", "No self-trapped electron was found. Held on and around one In (one with 4 O neighbours), it costs 0.41 eV more than a free electron at the conduction-band bottom, and is on the verge of spreading out. So the trapping energy is given as 0. A large polaron, wider than the cell, isn't ruled out.", "The remaining notes are on the crystal's structure and ground state.", "Learned potentials relaxed some other structures of this formula and put them higher, and DFT didn't calculate them, so one may still be lower."]}, "run_times": {"this_property": ["Our DFT code, r²SCAN single point (18 atoms, 32 k-points): 19 s on 4 vCPUs (Intel Xeon Platinum 8375C).", "Our DFT code, r²SCAN DFPT Γ-point phonons, permittivity and Born charges with their ground state (18 atoms, 72 k-points, further k-points of its own for the field's response): 2.1 min on 16 vCPUs (Intel Xeon).", "pydefect, finite-size charge corrections: 5 s on 4 vCPUs (AMD EPYC)."]}}